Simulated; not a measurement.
{"formula": "NaAu(SO4)2", "space_group": "P2_1/c", "property": "relaxed structure and formation energy", "method": {"name": "r²SCAN", "program": "dft", "known_error": "On oxides and halides in our tests, it missed measured formation enthalpies by 0.07 eV per atom and volumes by 1% on average. Its competing phases and elements may have used one too. Put on one zero, their energies agreed within 0.13 meV per atom in nine of ten, but about one magnetic run in fifty ended in another state."}, "notes": ["A learned potential took the relaxation's first steps, and DFT finished it. No distortion of lower symmetry was looked for, except any that an order of spins or orbitals brings, so the crystal may be unstable against one.", "The values with spin–orbit coupling rest on a further run, with no atom moved. All the others leave it out.", "The hull is built from a list of measured and predicted phases of these elements, in the same method. Most of those were relaxed by a learned potential and then loosely by DFT, which in a few left the potential's cell as it was.", "In our tests the cohesive energies of 22 transition metals missed by 0.4 eV per atom on average, and a compound carries its elements' errors in proportion.", "A label such as O1 counts that element's sites, in the structure's order.", "The formation energy is relative to bcc Na, fcc Au, orthorhombic S₈ and O₂ molecules.", "Our list of phases has no other structure of this formula, so none was compared.", "In our tests on compounds of Rh, Ir, Pd, Pt or Au with oxygen or a halogen, the gap in r²SCAN was typically 30 to 50% narrower than HSE06's, which may itself be too wide."], "structure": {"cell": {"a": 4.715, "b": 8.373, "c": 9.165, "beta": 114.73}, "sites": [["Na", "2a", 0, 0, 0], ["Au", "2c", 0, 0, 0.5], ["S", "4e", 0.3968, 0.2093, 0.3868], ["O", "4e", 0.2337, 0.1097, 0.2497], ["O", "4e", 0.2467, 0.7047, 0.0602], ["O", "4e", 0.3185, 0.1233, 0.8709], ["O", "4e", 0.365, 0.1404, 0.5352]], "relaxed_in": "r²SCAN", "before_relaxation": {"source": "a measured one from the Crystallography Open Database", "space_group": "P2_1/c", "cell": {"a": 4.691, "b": 8.459, "c": 9.13, "beta": 115.06}, "sites": [["Na", "2a", 0, 0, 0], ["Au", "2c", 0, 0, 0.5], ["S", "4e", 0.3932, 0.2076, 0.3873], ["O", "4e", 0.2245, 0.1113, 0.2498], ["O", "4e", 0.2516, 0.7003, 0.0656], ["O", "4e", 0.3205, 0.1258, 0.872], ["O", "4e", 0.3669, 0.1407, 0.538]]}}, "values": {"formation_energy_eV_per_atom": -1.291, "energy_above_hull_meV_per_atom": 0, "cohesive_energy_eV_per_atom": 4.05, "band_gap_eV": 2.26, "gap_is_direct": false, "least_direct_gap_eV": 2.29, "density_g_per_cm3": 4.16, "volume_Å3_per_atom": 13.69, "magnetic_order": "none", "formation_energy_with_spin_orbit_eV_per_atom": -1.298, "band_gap_with_spin_orbit_eV": 2.29, "least_direct_gap_with_spin_orbit_eV": 2.31, "dimensions_of_bonding": 3, "is_polar": false, "nearest_neighbours_Å": {"S–O": 1.43, "Au–O": 2.0, "Na–O": 2.28}, "neighbours": {"Na": "6 O (2 at 2.28, 2 at 2.49 and 2 at 2.69 Å) [NaO₆ octahedron, uneven bonds, angles 79 to 101°; 2 more O at 3.10 Å]", "Au": "4 O (2 at 2.00 and 2 at 2.01 Å) [AuO₄ square, angles 84 to 96°]", "S": "4 O (1 at 1.43, 1 at 1.44 and 2 at 1.54 Å)", "O1 and O3": "1 S at 1.43 to 1.44 Å and 1 Na at 2.28 to 2.49 Å", "O2": "1 S at 1.54 Å, 1 Au at 2.01 Å (S–O–Au 122°) and 1 Na at 2.69 Å", "O4": "1 S at 1.54 Å and 1 Au at 2.00 Å (S–O–Au 118°)"}, "lowest_mixture_of_other_formulas": [{"formula": "AuSO4", "space_group": "Pbca", "share_of_atoms": 0.5, "formation_energy_eV_per_atom": -0.924, "structure_is_from": "the Materials Project"}, {"formula": "Na2S2O7", "space_group": "P-1", "share_of_atoms": 0.458, "formation_energy_eV_per_atom": -1.748, "structure_is_from": "the Materials Project"}, {"formula": "O2", "space_group": "C2/m", "share_of_atoms": 0.042, "formation_energy_eV_per_atom": -0.028, "structure_is_from": "the Materials Project"}], "energy_above_that_mixture_meV_per_atom": -27}, "measured": ["Measured at an unlisted temperature: a = 4.691 Å, b = 8.459 Å, c = 9.130 Å and β = 115.06° (Zeitschrift für Naturforschung B 56, 1340, 2001; COD 7209393). The relaxed volume is 0.1% larger. In the measured cell, the relaxed fractional coordinates put every atom within 0.06 Å of its measured place.", "Measured: volume 13.67 Å³/atom (diffraction)."], "notes_on_the_results": {"notes": ["Through its 6 O, Na shares corners with 2 Au and 6 S. Through its 4 O, Au shares corners with 2 Na and 4 S. Through its 4 O, S shares corners with 3 Na and 2 Au.", "The relaxed crystal is itself among the listed phases, one from the Materials Project, and the Materials Project or the COD lists a sample in its space group.", "No moments survive from a start with parallel spins.", "The band gap is indirect, from the zone-boundary point k = (0.5, 0, 0) to a point near k = (0.3, 0.04, −0.52). The least direct gap lies at the zone-boundary point k = (0.5, 0, 0). Here k is in the reciprocal axes of the conventional cell."]}, "run_times": {"relaxation_and_ground_state": ["r²SCAN single point, 2 runs (24 atoms): 7 s (36 k-points, spin-polarised) and 12 s (128 k-points) on 16 vCPUs (AMD EPYC).", "r²SCAN single point (24 atoms, 20 k-points): 9 s on 4 vCPUs (AMD EPYC).", "r²SCAN relaxation (24 atoms, 36 k-points, 8 steps): 13 s on 16 vCPUs (AMD EPYC).", "r²SCAN single point with band energies, 3 runs (24 atoms, 45 k-points): from 9 s (bands at 19 k-points) to 13 s (bands at 33 k-points) on 16 vCPUs (AMD EPYC), summing to 35 s.", "r²SCAN+SOC single point with band energies (24 atoms, 20 k-points, bands at 14 k-points): 17 s on 16 vCPUs (AMD EPYC).", "Together these used 23 vCPU-minutes."]}}